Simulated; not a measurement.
{"series": "Wet etching of Hf(OH)₃–OTi(OH)₃, with 3 further water molecules", "what_changes": "the etchant", "about": "These values are gathered from the members' own records, and the series may have further members that aren't given here. A pair of members is compared in the methods that have both. The methods disagree on it if two put it in opposite orders, each by more than any stated margin, and it's otherwise too close to tell if one is within that margin. Signs are counted likewise. A percentage is null where the mean size is within the margin. Agreement between methods doesn't show that they're right.", "quantities": [{"quantity": "the free-energy barrier at 25 °C, in kJ/mol, as the largest rise from the separate reactants, their complex or an intermediate", "methods_and_checks": ["Each cluster is a free molecule, whose name gives the bond that breaks after a dash, or as atoms 1 and 2 of its SMILES, and one step's rate isn't a film's etch rate. The functionals' values are def2-TZVPD single points by PySCF 2.15.1, in SMD water unless another continuum is named, on B3LYP-D4's structures, which a learned potential proposed, and with B3LYP-D4's vibrations. Any CCSD(T) is Psi4 1.11's DLPNO, with MP2's correction to the basis limit and ωB97M-V's solvation. The separate reactants are the cluster alone, and the etchant with its waters, each at 1 mol/L but for water, which is pure. Every method's barrier is along the path whose top is the lowest found by ωB97M-V, though it may start from a minimum beside that path, and every method's highest free energy is on that same path, which needn't be the lowest by the other methods. These calculations missed their check against measurements. ωB97M-V's barriers are 13 kJ/mol (17%) off on average for molecules in water, and order 49 of 53 clearly different pairs rightly, but its differences are about as far off as the measured ones are large. Against films' etch rates it's 27 kJ/mol (30%) off for Si, Ge and their compounds, and 44 (54%) too low for metals' oxides. It orders only 24 of 35 clear pairs of films rightly, and wrongly makes nitride faster than silica in dilute HF, and Ge slower than Si in H₂O₂.", "A metal starts with at most four neighbours here, fewer than it has in many solids, and so may react far more easily than its film. Its levels include its uptake of water, which is taken to be fast, so they aren't like for like with a nonmetal's. It can take up only the case's own few waters, which it shares with any second metal, so it may still have too few.", {"for": ["OH⁻", "H₃O⁺ (hydrolysis)"], "about": "Water's own path also runs in such a bath, so a barrier above water's doesn't mean that this etchant slows the step."}, {"for": ["HF with H₃O⁺", "HCl"], "about": "The etchant's parts start together, and the cost of bringing them together from a dilute bath is left out."}], "members": [{"member": "water", "note": "Hydrolysis.", "ωB97M-V": 76.4, "PBE0-D3(BJ)": 66.9, "r²SCAN-D4": 67.3, "LC-ωPBE-D3(BJ)": 74.5, "ωB97M-V in C-PCM": 92.3}, {"member": "OH⁻", "note": "Hydrolysis. Its record lists a doubt.", "ωB97M-V": 69.5, "PBE0-D3(BJ)": 64.2, "r²SCAN-D4": 64.1, "LC-ωPBE-D3(BJ)": 69.2, "ωB97M-V in C-PCM": 84.1}, {"member": "H₃O⁺ (hydrolysis)", "note": "Hydrolysis.", "ωB97M-V": 61.4, "PBE0-D3(BJ)": 72.7, "r²SCAN-D4": 61.3, "LC-ωPBE-D3(BJ)": 68.8, "ωB97M-V in C-PCM": 68.2}, {"member": "HF", "note": "Binding first.", "ωB97M-V": 70.0, "r²SCAN-D4": 64.1, "LC-ωPBE-D3(BJ)": 69.7, "ωB97M-V in C-PCM": 85.8}, {"member": "F⁻", "note": "Binding first.", "ωB97M-V": 60.6, "r²SCAN-D4": 57.9, "LC-ωPBE-D3(BJ)": 61.5, "ωB97M-V in C-PCM": 66.1}, {"member": "HF₂⁻", "note": "Binding first. Its record lists a doubt.", "ωB97M-V": 69.2, "PBE0-D3(BJ)": 63.5, "r²SCAN-D4": 63.5, "LC-ωPBE-D3(BJ)": 69.5, "ωB97M-V in C-PCM": 83.3}, {"member": "HF with H₃O⁺", "note": "Binding first. Its zero leaves out the coming together of HF and H₃O⁺ from a dilute bath, whose free energy is +21 kJ/mol by ωB97M-V at 1 mol/L, from three waters round each.", "ωB97M-V": 70.4, "PBE0-D3(BJ)": 69.2, "r²SCAN-D4": 62.2, "LC-ωPBE-D3(BJ)": 73.1, "ωB97M-V in C-PCM": 81.5}, {"member": "H₃PO₄", "note": "Binding first.", "ωB97M-V": 68.1, "PBE0-D3(BJ)": 75.2, "r²SCAN-D4": 68.2, "ωB97M-V in C-PCM": 92.2}, {"member": "HCl", "note": "Binding first. Its zero leaves out the coming together of Cl⁻ and H₃O⁺ from a dilute bath, whose free energy is +22 kJ/mol by ωB97M-V at 1 mol/L, from three waters round each.", "ωB97M-V": 64.8, "PBE0-D3(BJ)": 74.4, "r²SCAN-D4": 64.8, "LC-ωPBE-D3(BJ)": 68.4, "ωB97M-V in C-PCM": 65.3}, {"member": "H₂O₂, keeping its O–O bond", "note": "Binding first.", "ωB97M-V": 57.7, "PBE0-D3(BJ)": 55.5, "r²SCAN-D4": 54.1, "LC-ωPBE-D3(BJ)": 58.5, "ωB97M-V in C-PCM": 68.3}]}, {"quantity": "the path's highest free energy above the separate reactants at 25 °C, in kJ/mol", "methods_and_checks": ["Each cluster is a free molecule, whose name gives the bond that breaks after a dash, or as atoms 1 and 2 of its SMILES, and one step's rate isn't a film's etch rate. The functionals' values are def2-TZVPD single points by PySCF 2.15.1, in SMD water unless another continuum is named, on B3LYP-D4's structures, which a learned potential proposed, and with B3LYP-D4's vibrations. Any CCSD(T) is Psi4 1.11's DLPNO, with MP2's correction to the basis limit and ωB97M-V's solvation. The separate reactants are the cluster alone, and the etchant with its waters, each at 1 mol/L but for water, which is pure. Every method's barrier is along the path whose top is the lowest found by ωB97M-V, though it may start from a minimum beside that path, and every method's highest free energy is on that same path, which needn't be the lowest by the other methods. These calculations missed their check against measurements. ωB97M-V's barriers are 13 kJ/mol (17%) off on average for molecules in water, and order 49 of 53 clearly different pairs rightly, but its differences are about as far off as the measured ones are large. Against films' etch rates it's 27 kJ/mol (30%) off for Si, Ge and their compounds, and 44 (54%) too low for metals' oxides. It orders only 24 of 35 clear pairs of films rightly, and wrongly makes nitride faster than silica in dilute HF, and Ge slower than Si in H₂O₂.", "A metal starts with at most four neighbours here, fewer than it has in many solids, and so may react far more easily than its film. Its levels include its uptake of water, which is taken to be fast, so they aren't like for like with a nonmetal's. It can take up only the case's own few waters, which it shares with any second metal, so it may still have too few.", {"for": ["OH⁻", "H₃O⁺ (hydrolysis)"], "about": "Water's own path also runs in such a bath, so a barrier above water's doesn't mean that this etchant slows the step."}, {"for": ["HF with H₃O⁺", "HCl"], "about": "The etchant's parts start together, and the cost of bringing them together from a dilute bath is left out."}], "members": [{"member": "water", "ωB97M-V": 17.1, "PBE0-D3(BJ)": 18.5, "r²SCAN-D4": 8.0, "LC-ωPBE-D3(BJ)": 16.4, "ωB97M-V in C-PCM": 6.3}, {"member": "OH⁻", "ωB97M-V": -26.1, "PBE0-D3(BJ)": -14.9, "r²SCAN-D4": -27.7, "LC-ωPBE-D3(BJ)": -19.7, "ωB97M-V in C-PCM": -52.6}, {"member": "H₃O⁺ (hydrolysis)", "ωB97M-V": -12.1, "PBE0-D3(BJ)": 12.1, "r²SCAN-D4": -7.7, "LC-ωPBE-D3(BJ)": -2.2, "ωB97M-V in C-PCM": -30.7}, {"member": "HF", "ωB97M-V": -26.3, "PBE0-D3(BJ)": -9.3, "r²SCAN-D4": -27.6, "LC-ωPBE-D3(BJ)": -21.9, "ωB97M-V in C-PCM": -38.5}, {"member": "F⁻", "ωB97M-V": -16.0, "PBE0-D3(BJ)": 7.7, "r²SCAN-D4": -18.4, "LC-ωPBE-D3(BJ)": -3.5, "ωB97M-V in C-PCM": -53.7}, {"member": "HF₂⁻", "ωB97M-V": -11.6, "PBE0-D3(BJ)": 7.2, "r²SCAN-D4": -20.2, "LC-ωPBE-D3(BJ)": -2.5, "ωB97M-V in C-PCM": -46.8}, {"member": "HF with H₃O⁺", "ωB97M-V": -72.5, "PBE0-D3(BJ)": -33.3, "r²SCAN-D4": -56.2, "LC-ωPBE-D3(BJ)": -59.4, "ωB97M-V in C-PCM": -102.8}, {"member": "H₃PO₄", "ωB97M-V": -39.2, "PBE0-D3(BJ)": -21.1, "r²SCAN-D4": -37.1, "LC-ωPBE-D3(BJ)": -41.9, "ωB97M-V in C-PCM": -51.3}, {"member": "HCl", "ωB97M-V": -26.9, "PBE0-D3(BJ)": -1.5, "r²SCAN-D4": -17.1, "LC-ωPBE-D3(BJ)": -21.1, "ωB97M-V in C-PCM": -57.2}, {"member": "H₂O₂, keeping its O–O bond", "ωB97M-V": -5.9, "PBE0-D3(BJ)": 3.8, "r²SCAN-D4": -20.8, "LC-ωPBE-D3(BJ)": 1.1, "ωB97M-V in C-PCM": -23.2}], "agreement": {"margin": 4.0, "all methods": {"on_each_member's_sign": {"agree": 5, "disagree": 3, "too_close_to_tell": 2}, "on_each_pair's_order": {"agree": 27, "disagree": 6, "too_close_to_tell": 12}}, "PBE0-D3(BJ) against ωB97M-V": {"on_each_member's_sign": {"agree": 5, "disagree": 3, "too_close_to_tell": 2}, "on_each_pair's_order": {"agree": 36, "disagree": 1, "too_close_to_tell": 8}, "mean_difference": 18.9, "mean_absolute_difference_as_percent_of_the_mean_size": 74.4, "mean_absolute_difference_in_changes_between_members_as_percent_of_their_mean_size": 45.9}, "r²SCAN-D4 against ωB97M-V": {"on_each_member's_sign": {"agree": 10, "disagree": 0}, "on_each_pair's_order": {"agree": 33, "disagree": 1, "too_close_to_tell": 11}, "mean_difference": -0.53, "mean_absolute_difference_as_percent_of_the_mean_size": 27.8, "mean_absolute_difference_in_changes_between_members_as_percent_of_their_mean_size": 42.1}, "LC-ωPBE-D3(BJ) against ωB97M-V": {"on_each_member's_sign": {"agree": 6, "disagree": 0, "too_close_to_tell": 4}, "on_each_pair's_order": {"agree": 37, "disagree": 0, "too_close_to_tell": 8}, "mean_difference": 6.48, "mean_absolute_difference_as_percent_of_the_mean_size": 28.2, "mean_absolute_difference_in_changes_between_members_as_percent_of_their_mean_size": 23.3}, "ωB97M-V in C-PCM against ωB97M-V": {"on_each_member's_sign": {"agree": 10, "disagree": 0}, "on_each_pair's_order": {"agree": 33, "disagree": 3, "too_close_to_tell": 9}, "mean_difference": -23.1, "mean_absolute_difference_as_percent_of_the_mean_size": 91.1, "mean_absolute_difference_in_changes_between_members_as_percent_of_their_mean_size": 46.3}}}, {"quantity": "the free energy of the whole reaction with the neutral reagent, between separate molecules with no explicit water at 25 °C, in kJ/mol", "methods_and_checks": ["Each cluster is a free molecule, whose name gives the bond that breaks after a dash, or as atoms 1 and 2 of its SMILES, and one step's rate isn't a film's etch rate. The functionals' values are def2-TZVPD single points by PySCF 2.15.1, in SMD water unless another continuum is named, on B3LYP-D4's structures, which a learned potential proposed, and with B3LYP-D4's vibrations. Any CCSD(T) is Psi4 1.11's DLPNO, with MP2's correction to the basis limit and ωB97M-V's solvation. The separate reactants are the cluster alone, and the etchant with its waters, each at 1 mol/L but for water, which is pure.", "Against eight measured equilibria, ωB97M-V's net reactions are 28 kJ/mol (109%) too favourable for the four in which HF replaces a borate's OH, and 6 (47%) off on average for the rest.", {"for": ["HF"], "about": "Against the NBS tables (Wagman et al., J. Phys. Chem. Ref. Data 11, Suppl. 2, 1982), ωB97M-V in SMD hydrates a lone HF 14 kJ/mol (43%) too weakly, and a water 4 kJ/mol (16%) too strongly, which by itself makes the side with HF too high."}], "members": [{"member": "water", "ωB97M-V": 13.5, "PBE0-D3(BJ)": 16.0, "r²SCAN-D4": 15.8, "LC-ωPBE-D3(BJ)": 14.1, "CCSD(T)": 25.1, "ωB97M-V in C-PCM": 9.1}, {"member": "HF", "ωB97M-V": -40.9, "PBE0-D3(BJ)": -37.7, "r²SCAN-D4": -40.8, "LC-ωPBE-D3(BJ)": -43.0, "CCSD(T)": -28.3, "ωB97M-V in C-PCM": -39.4}, {"member": "H₃PO₄", "ωB97M-V": -11.7, "PBE0-D3(BJ)": -11.1, "r²SCAN-D4": -8.6, "LC-ωPBE-D3(BJ)": -14.4, "CCSD(T)": -2.3, "ωB97M-V in C-PCM": -2.4}, {"member": "HCl", "ωB97M-V": -28.1, "PBE0-D3(BJ)": -29.9, "r²SCAN-D4": -27.7, "LC-ωPBE-D3(BJ)": -26.2, "CCSD(T)": -16.8, "ωB97M-V in C-PCM": -32.1}, {"member": "H₂O₂, keeping its O–O bond", "ωB97M-V": 11.7, "PBE0-D3(BJ)": 17.2, "r²SCAN-D4": 9.1, "LC-ωPBE-D3(BJ)": 16.6, "CCSD(T)": 18.0, "ωB97M-V in C-PCM": 5.2}], "agreement": {"margin": 4.0, "all methods": {"on_each_member's_sign": {"agree": 4, "disagree": 0, "too_close_to_tell": 1}, "on_each_pair's_order": {"agree": 9, "disagree": 0, "too_close_to_tell": 1}}, "PBE0-D3(BJ) against ωB97M-V": {"on_each_member's_sign": {"agree": 5, "disagree": 0}, "on_each_pair's_order": {"agree": 9, "disagree": 0, "too_close_to_tell": 1}, "mean_difference": 2.0, "mean_absolute_difference_as_percent_of_the_mean_size": 12.8, "mean_absolute_difference_in_changes_between_members_as_percent_of_their_mean_size": 11.6}, "r²SCAN-D4 against ωB97M-V": {"on_each_member's_sign": {"agree": 5, "disagree": 0}, "on_each_pair's_order": {"agree": 9, "disagree": 0, "too_close_to_tell": 1}, "mean_difference": 0.66, "mean_absolute_difference_as_percent_of_the_mean_size": 8.0, "mean_absolute_difference_in_changes_between_members_as_percent_of_their_mean_size": 9.2}, "LC-ωPBE-D3(BJ) against ωB97M-V": {"on_each_member's_sign": {"agree": 5, "disagree": 0}, "on_each_pair's_order": {"agree": 9, "disagree": 0, "too_close_to_tell": 1}, "mean_difference": 0.52, "mean_absolute_difference_as_percent_of_the_mean_size": 11.5, "mean_absolute_difference_in_changes_between_members_as_percent_of_their_mean_size": 12.9}, "CCSD(T) against ωB97M-V": {"on_each_member's_sign": {"agree": 4, "disagree": 0, "too_close_to_tell": 1}, "on_each_pair's_order": {"agree": 9, "disagree": 0, "too_close_to_tell": 1}, "mean_difference": 10.2, "mean_absolute_difference_as_percent_of_the_mean_size": 48.3, "mean_absolute_difference_in_changes_between_members_as_percent_of_their_mean_size": 10.0}, "ωB97M-V in C-PCM against ωB97M-V": {"on_each_member's_sign": {"agree": 4, "disagree": 0, "too_close_to_tell": 1}, "on_each_pair's_order": {"agree": 9, "disagree": 0, "too_close_to_tell": 1}, "mean_difference": -0.82, "mean_absolute_difference_as_percent_of_the_mean_size": 24.3, "mean_absolute_difference_in_changes_between_members_as_percent_of_their_mean_size": 25.2}}}]}